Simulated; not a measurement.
{"formula": "ZnTe2O5", "space_group": "Pbcn", "property": "relaxed structure and formation energy", "method": {"name": "r²SCAN", "program": "our DFT code", "known_error": "On oxides and halides in our tests, it missed measured formation enthalpies by 0.07 eV per atom and volumes by 1% on average. Its competing phases and elements may have used any of our builds. Put on one zero, their energies agreed within 0.13 meV per atom in nine of ten, but about one magnetic run in fifty ended in another state."}, "notes": ["A learned potential took the relaxation's first steps, and DFT finished it. No distortion of lower symmetry was looked for, except any that an order of spins or orbitals brings, so the crystal may be unstable against one.", "The values with spin–orbit coupling rest on a further run, with no atom moved. All the others leave it out. In our tests on six compounds, our DFT code and VASP differed by 0.01 eV per atom on average in the coupling's effect on the formation energy.", "The hull is built from a list of measured and predicted phases of these elements, in the same method. Most of those were relaxed by a learned potential and then loosely by DFT, which in a few left the potential's cell as it was.", "A label such as O1 counts that element's sites, in the structure's order.", "The formation energy is relative to hcp Zn, trigonal Te and O₂ molecules.", "The gap in r²SCAN is typically 20 to 30% too narrow, by our tests."], "values": {"formation_energy_eV_per_atom": -1.212, "energy_above_hull_meV_per_atom": 25, "cohesive_energy_eV_per_atom": 3.74, "band_gap_eV": 2.72, "gap_is_direct": true, "least_direct_gap_eV": 2.72, "density_g_per_cm3": 5.68, "volume_Å3_per_atom": 14.65, "magnetic_order": "none", "formation_energy_with_spin_orbit_eV_per_atom": -1.198, "band_gap_with_spin_orbit_eV": 2.67, "least_direct_gap_with_spin_orbit_eV": 2.67, "dimensions_of_bonding": 3, "is_polar": false, "nearest_neighbours_Å": {"Te–O": 1.87, "Zn–O": 2.08}, "neighbours": {"Zn": "6 O (2 at 2.08, 2 at 2.09 and 2 at 2.18 Å)", "Te": "4 O (2 at 1.87, 1 at 2.01 and 1 at 2.38 Å)", "O1": "2 Te at 2.01 Å (121° apart)", "O2": "1 Te at 1.87 Å and 2 Zn at 2.08 and 2.09 Å", "O3": "2 Te at 1.87 and 2.38 Å and 1 Zn at 2.18 Å"}, "shortest_distances_of_other_pairs_Å": {"Zn–Zn": 3.24}, "lowest_mixture_of_other_formulas": [{"formula": "Zn2Te3O8", "space_group": "C2/c", "share_of_atoms": 0.812, "formation_energy_eV_per_atom": -1.279, "structure_is_from": "the Materials Project"}, {"formula": "TeO2", "space_group": "P4_32_12", "share_of_atoms": 0.188, "formation_energy_eV_per_atom": -1.056, "structure_is_from": "the Materials Project"}], "energy_above_that_mixture_meV_per_atom": 25}, "structure": {"cell": {"a": 7.275, "b": 10.751, "c": 5.993}, "sites": [["Zn", "4c", 0, 0.0569, 0.25], ["Te", "8d", 0.1337, 0.3456, 0.0086], ["O", "4c", 0, 0.4377, 0.25], ["O", "8d", 0.1486, 0.0648, 0.5468], ["O", "8d", 0.193, 0.2073, 0.1849]], "relaxed_in": "r²SCAN", "before_relaxation": {"source": "a calculated one from the Alexandria database", "space_group": "Pbcn", "cell": {"a": 7.383, "b": 10.931, "c": 6.059}, "sites": [["Zn", "4c", 0, 0.0589, 0.25], ["Te", "8d", 0.1357, 0.3465, 0.0102], ["O", "4c", 0, 0.4397, 0.25], ["O", "8d", 0.1473, 0.0637, 0.5455], ["O", "8d", 0.1958, 0.2091, 0.1883]]}}, "notes_on_the_results": {"notes": ["Through its 6 O, Zn shares edges with 2 Zn and 2 Te, and corners with 4 Te. Through its 4 O, Te shares an edge with 1 Zn, and corners with 2 Zn and 3 Te (Te–O–Te 121 to 140°).", "Another structure of this formula, one from the Materials Project in space group Pnma, lies 8 meV per atom below the crystal. That structure has a formation energy of −1.221 eV per atom and 14.7 Å³ per atom, and is listed with 64 atoms in its primitive cell. On its own mesh of k-points, that structure's gap is 3.2 eV in r²SCAN.", "No moments survive from a start with parallel spins.", "The band gap is direct, at Γ."]}, "run_times": {"relaxation_and_ground_state": ["The learned potential PET-MAD, first guess at the structure, which DFT may not use (32 atoms): 19 s on 4 vCPUs (Intel Xeon).", "Our DFT code, r²SCAN single point, 2 runs (32 atoms): 17 s (18 k-points) and 40 s (24 k-points, spin-polarised) on 4 vCPUs (Intel Xeon).", "Our DFT code, r²SCAN single point (32 atoms, 80 k-points): 10 s on 16 vCPUs (AMD EPYC).", "Our DFT code, r²SCAN relaxation (32 atoms, 24 k-points, 6 steps): 9 s on 16 vCPUs (AMD EPYC).", "Our DFT code, r²SCAN single point with band energies (32 atoms, 24 k-points, bands at 57 k-points): 17 s on 16 vCPUs (Intel Xeon).", "Our DFT code, r²SCAN single point with band energies (32 atoms, 24 k-points, bands at 4 k-points): 21 s on 4 vCPUs (Intel Xeon).", "Our DFT code, r²SCAN+SOC single point with band energies (32 atoms, 18 k-points, bands at 11 k-points): 20 s on 16 vCPUs (Intel Xeon).", "Together these used 21 vCPU-minutes."]}}